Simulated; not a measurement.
{"material": "amorphous Nb₄₈Hf₂₆Y₂₀Zr₆ oxide", "nominal_atomic_percent": {"Hf": 8.28, "Nb": 15.29, "O": 68.15, "Y": 6.37, "Zr": 1.91}, "how_its_cells_were_made": "The learned potential PET-MAD-S 1.6 cooled 6 melts of about 102 atoms (starting temperature 3600 to 4500 K) at 79 to 99 K/ps, with its pressure corrected to DFT's, to 45% of their starting temperature, and then to 300 K in a few ps. VASP, in r²SCAN+rVV10 without spin, then relaxed each glass's atoms and volume at 0 K. Springs kept the hot anions from pairing. So fast a quench leaves more disorder than a real glass has, and the composition may really crystallise or unmix.", "cell": "Number 5 of 6. One cell's values scatter about the glass's.", "atoms_in_the_cell": {"Hf": 9, "Nb": 16, "O": 71, "Y": 6, "Zr": 2}, "structure": {"method": "A learned potential's quench, last relaxed in r²SCAN+rVV10 by our DFT code.", "cubic_cell_side_angstrom": 11.124, "positions_angstrom": {"Hf": [[10.64, 1.89, 5.54], [2.14, 9.6, 10.02], [1.96, 7.08, 0.98], [10.59, 0.18, 8.86], [6.07, 5.3, 2.21], [10.5, 9.12, 0.81], [9.23, 6.23, 2.72], [2.89, 0.33, 6.74], [0.71, 4.11, 1.7]], "Nb": [[3.35, 4.19, 7.39], [4.8, 7.7, 10.56], [2.03, 7.82, 6.55], [7.7, 10.49, 10.15], [5.68, 1.01, 4.16], [5.17, 9.49, 7.79], [3.68, 10.2, 2.05], [7.28, 8.72, 1.74], [1.04, 0.85, 1.49], [9.97, 8.22, 8.01], [8.37, 3.22, 1.67], [5.6, 2.02, 0.77], [8.86, 5.93, 10.58], [3.12, 5.72, 4.21], [7.58, 3.94, 5.46], [10.92, 5.16, 5.92]], "O": [[6.44, 0.39, 11.07], [4.85, 0.12, 7.37], [7.26, 7.14, 2.87], [4.11, 9.49, 9.5], [9.91, 1.47, 7.25], [5.41, 6.42, 0.67], [0.58, 2.24, 2.88], [6.61, 8.78, 11.0], [9.54, 1.86, 1.3], [10.15, 6.78, 9.45], [1.64, 8.29, 8.42], [5.87, 8.32, 6.48], [9.7, 4.26, 10.66], [1.34, 0.99, 5.6], [2.4, 0.53, 2.76], [1.32, 2.49, 0.54], [6.89, 9.94, 8.58], [7.17, 2.98, 0.15], [0.11, 2.02, 9.3], [10.75, 10.81, 2.13], [4.0, 1.18, 4.95], [2.27, 4.39, 2.95], [4.94, 0.66, 2.26], [2.62, 0.0, 0.41], [6.74, 5.56, 5.42], [6.53, 2.38, 5.19], [9.52, 3.71, 5.32], [7.3, 1.74, 2.57], [10.64, 4.63, 7.69], [0.32, 10.72, 10.79], [7.92, 5.26, 1.16], [0.8, 8.11, 10.79], [7.8, 4.03, 7.3], [3.47, 9.52, 3.68], [4.31, 2.23, 10.71], [1.15, 8.87, 1.96], [9.93, 4.27, 2.33], [9.88, 8.32, 2.86], [3.6, 7.2, 5.44], [3.39, 8.73, 0.67], [4.87, 6.12, 3.54], [1.12, 8.85, 5.3], [7.62, 4.3, 3.32], [0.19, 6.29, 2.17], [5.0, 4.68, 7.79], [1.36, 5.28, 0.2], [3.48, 4.18, 5.33], [2.35, 5.9, 7.27], [7.47, 5.76, 9.5], [3.12, 6.85, 10.3], [1.85, 11.11, 8.58], [5.44, 9.09, 2.16], [10.52, 9.88, 7.38], [0.04, 7.03, 6.96], [8.6, 10.09, 0.86], [6.01, 10.56, 4.83], [2.4, 4.13, 9.04], [0.85, 3.63, 5.48], [9.41, 0.9, 4.42], [1.31, 6.24, 4.96], [7.63, 9.92, 3.1], [8.43, 7.67, 7.33], [3.11, 2.23, 7.46], [9.0, 7.48, 0.76], [8.74, 0.84, 9.55], [5.22, 3.51, 2.0], [2.55, 7.06, 2.9], [3.29, 9.38, 6.78], [9.87, 6.21, 4.63], [9.5, 9.39, 9.69], [5.35, 7.47, 8.82]], "Y": [[6.64, 6.25, 7.5], [5.27, 8.32, 4.39], [2.37, 2.46, 4.18], [1.18, 5.98, 9.18], [2.26, 2.06, 9.67], [9.34, 3.07, 8.77]], "Zr": [[8.88, 0.32, 2.67], [0.56, 7.86, 3.64]]}}, "density": {"method": "The volume that VASP's r²SCAN+rVV10 gave after the learned potential's quench.", "known_error": "It was 4% from the measured density (root mean square) in 45 oxide glasses and dense films.", "g_per_cm3": 5.97}, "thermal_conductivity": {"method": "Calculated by the harmonic theory of Allen and Feldman, in r²SCAN+rVV10 without spin, by our plane-wave PAW DFT code. That relaxed the cell's atoms again at its volume, to 0.003 eV/Å, and found its force constants by perturbation theory, at 500 eV and Γ. They were interpolated to 4×4×4 wavevectors, with the long-ranged forces of the Born charges. A mode's diffusivity sums its couplings to the others by the heat flux, and we gave that sum's delta function a Gaussian's standard deviation of 1.1 meV, which is four spacings of the lower half of the modes. The modes have Bose–Einstein statistics, and the structure is frozen at every temperature. Anharmonicity, the long free paths of sound waves, any electrons' heat and a film's interfaces are left out.", "known_error": "It usually reads low, and it failed its check on films. For about 55 bulk oxide glasses at room temperature, it gave a median 0.8 of the measured value, and 0.65 to 1.1 for eight in ten. About a quarter of those were measured as diffusivities, which we multiplied by our own heat capacities. For 19 oxide and nitride films the median was 0.8 too, but that range was 0.5 to 1.6, and it predicted the changes between one laboratory's films no better than assuming none. In–Zn and In–Ga–Zn oxides read 0.45 to 0.75, and no oxide of Hf or Zr could be checked. Other temperatures are nearly unchecked, and the cold values can be much lower still, as Si₃N₄'s was at 100 K.", "at_300_k_w_per_m_k": 0.824, "along_x_y_and_z_at_300_k_w_per_m_k": [0.822, 0.879, 0.77], "by_temperature_w_per_m_k": {"100 K": 0.42, "150 K": 0.573, "200 K": 0.685, "250 K": 0.765, "300 K": 0.824, "400 K": 0.898, "500 K": 0.941, "600 K": 0.966}}, "dielectric_response": {"method": "Perturbation theory in r²SCAN+rVV10 by our DFT code, on a shifted 2×2×2 mesh, with the ions' part from the harmonic modes at Γ. One soft mode can dominate that part in a cell.", "known_error": "These weren't themselves checked against measurements. In 356 oxide cells both constants were a median 2% above those of a method in VASP, whose static constant erred by about 25% against measured oxides. That one was 1.6 to 1.8 times too high for five of nine films with much La or Zr, and only 0.4 to 0.6 of the four highest measured constants, those of Nb₂O₅, SrTa₂O₆, LaLuO₃ and a bismuth borate.", "electronic_dielectric_constant": 4.46, "static_dielectric_constant": 21.5, "mean_born_charges_e": {"Hf": 5.14, "Nb": 5.74, "O": -2.44, "Y": 4.27, "Zr": 4.93}}, "run_times": ["r²SCAN+rVV10 relaxation, perturbation theory with a field and Allen–Feldman sums in our DFT code (104 atoms): 712 s on 16 vCPUs (AMD EPYC)."]}